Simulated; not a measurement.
{"step": "N–H + H on an anion → bare N + H₂, in a cell of charge +1", "site": "a dangling bond on N, backed by three Si", "place": "5.2 Å into the amorphous Si₃N₄ from interface 1, Si(111) under Si₃N₄", "stack": "Si₃N₄ on Si(111)", "series": ["the step X–H + H on an anion → bare X + H₂, in a cell of charge +1 (X is the site's own atom), at the dangling bonds in a stack of Si₃N₄ on Si(111)"], "model": "The clean cell has 280 atoms and is 11.5 × 13.3 Å in the plane. It repeats 15 Å of Si and 12 Å of amorphous Si₃N₄, with no vacuum. In the plane the Si has r²SCAN's lattice constant (a = 5.444 Å). The film is one small network of about 2.8 g/cm³, which stands in for the glass. 15% of its atoms are H, which its band edges and permittivity leave out. The channel's atoms with one, two and three bonds to N number 11, 0 and 0 at interface 1, and 11, 0 and 0 at interface 2. The cell has one twofold N atom and one fourfold N atom. The cell is one of 48 networks that were annealed by switching bonds under a model of springs, with 25 H atoms on chosen sorts of site. The learned potential PET-MAD relaxed the lowest, and r²SCAN chose among eight for a low energy, a clean gap, a small field in the channel and a usual density. The cell was aged until 47 anneals and pushes with PET-MAD proposed nothing that r²SCAN put 0.01 eV lower. r²SCAN then relaxed its atoms and its period. A real interface has many local structures, and this is only one.", "method": "Plane-wave PAW DFT in our DFT code, with waves that fade out about a cutoff of 510 eV and end at 561, the one k-point (¼, ¼, ¼) and 0.01 eV of Gaussian smearing. A model of springs sketched routes for this step, with its possible partners and the sides from which they meet. A learned potential followed those, and proposed 2 routes. The meta-GGA r²SCAN took a single point at each one's top, and relaxed the ends of each, with all atoms free in a fixed lattice. It ran a climbing-image nudged elastic band of five inner images on 2 of them, and the one with about the lowest top is given, with a preference for the named bonds and for low ends. The values in the screened hybrid HSE06 and the double range-separated hybrid HISS are single points on r²SCAN's structures. A charge's periodic images are removed by this study's own solution of Komsa and Pasquarello's model for layered dielectrics. A band edge is the bulk's in the same functional, lined up by the potential in its layer. Every functional's start, top and end were solved with a search for lower electronic states. This is one step at one site of one model, and another mechanism can be lower. The energies have no vibrations, tunnelling or temperature.", "known_errors": "Against 10 measured activation energies of H₂'s reaction with dangling bonds and of the H's loss, with zero-point terms, HSE06 was 0.35 eV off on average (16% of their size). That missed our marks, but beat predicting no change between like cases. The others' mean misses were: HISS 0.36 eV (17%), r²SCAN 0.39 eV (18%). At the Si and Ge of a channel, its barriers counted from H₂ in the gas were on average 0.33 eV too low (21%), and its energies to free an H atom 0.48 eV too high (18%). Some of the measured barriers count from H₂ dissolved in the oxide, which could move that first error by 0.1 eV (6%) either way. Those are all in Si, SiGe, SiC or SiO₂, and no other material's, passivant's or step's energy was checked. This stack's HSE06 barrier for holes from Si into amorphous Si₃N₄, as a mean over its interfaces, is 0.50 eV (26%) under the median of 5 laboratories' measurements. This stack's HSE06 barrier for electrons from the valence edge of Si into amorphous Si₃N₄, as a mean over its interfaces, is 0.13 eV (4%) under one laboratory's measurement. At the nitride's K centre (a dangling bond on Si with three N behind it), HSE06 had the neutral's spin on that Si, as measured, at 6 of 6 sites, and the measured negative U at 2 of 6 sites (with no value at 1). This is no independent check. In 162 cases drawn at random, a wider search from another seed found a top over 0.1 eV lower in r²SCAN for 11, by up to 1.05 eV (65% of its barrier). In 124 cases, VASP's r²SCAN barrier on the same structures differed by 0.01 eV on average (0.9%).", "notes": ["In r²SCAN the path passes a well of at least 0.37 eV, so it is more than one step, and only one of its tops was climbed.", "The hybrids' values are single points on r²SCAN's path.", "In HSE06, HISS and r²SCAN the top has a hole in the stack's own bands, or on atoms further from the site. Its energy then may depend on this thin cell, so no barrier or reaction energy uses it.", "In HSE06, HISS and r²SCAN the end has two holes in the stack's own bands, or on atoms further from the site. Its energy then may depend on this thin cell, so no barrier or reaction energy uses it."], "conventions": "The reaction energy is the end's less the start's. Each is this route's own local minimum, with the reactants or the products side by side, and their lowest form can lie well under it. Atoms keep their numbers in the clean stack, but for added ones and the site's own H, which follow those, and z runs across the layers. Each near atom is given in one periodic image, so a bond may cross the cell's edge. An IAO charge is an atom's charge in our DFT code's intrinsic atomic orbitals. This thin cell's gap is wider than the bulk's, so it can hold a carrier on atoms that it would leave in a thick layer.", "bonds_in_r²SCAN": {"broken": ["N133–H281", "N234–H282"], "formed": ["H281–H282"]}, "paths": {"r²SCAN": {"note": "These energies are of the electronic state that the band followed. With the atoms unmoved, the search for lower states lowered the top by 0.33 eV. Only the start, top and end were searched.", "distance_along_it_angstrom": [0.0, 0.75, 1.32, 2.27, 3.02, 3.98, 5.11], "uncorrected_energy_eV": [0.0], "lengths_angstrom": {"N133–H281": [1.03, 1.03, 1.03, 1.02, 1.13, 1.93, 2.23], "N234–H282": [1.02, 1.05, 1.62, 2.36, 2.37, 2.69, 3.29], "H281–H282": [1.84, 1.82, 1.81, 1.92, 1.28, 0.74, 0.74]}}}, "hydrogen's_vibrations_in_r²SCAN": {"moving_atoms_with_all_others_held": ["H281", "H282"], "harmonic_modes_per_cm": {"start": [925, 1014, 1077, 1204, 3163, 3236], "top": ["1046i", 533, 850, 968, 1082, 3181], "end": [321, 553, 596, 675, 760, 4377]}, "zero_point_energy_to_add_eV": {"barrier": {"H": -0.248, "D": -0.176}, "reverse_barrier": {"H": -0.041, "D": -0.029}, "reaction_energy": {"H": -0.207, "D": -0.146}}}, "electrons_in_HSE06": {"gap of Si, eV": 1.13, "start": {"iao_charges": {"H281": 0.31, "H282": 0.29, "N133": -0.92, "N234": -0.9}}, "top": {"iao_charges": {"H281": 0.31, "H282": -0.06, "N133": -0.91, "N234": -1.02}, "hirshfeld_spins": {"H282": 0.36, "N234": 0.21, "Si209": 0.07, "N252": 0.06}}, "end": {"iao_charges": {"H281": 0.02, "H282": -0.02, "N133": -1.11, "N234": -1.07}, "hirshfeld_spins": {"Si105": 0.03, "Si114": 0.03, "Si115": 0.03, "Si97": 0.03}}}, "ends_in_r²SCAN": {"start": [{"atom": "H281", "bonds_angstrom": {"N133": 1.03}}, {"atom": "H282", "bonds_angstrom": {"N234": 1.024}}, {"atom": "N133", "bonds_angstrom": {"H281": 1.03, "Si123": 1.833, "Si204": 1.903, "Si207": 1.94}, "bond_angles_degrees": [79.0, 106.1, 106.9, 117.8, 119.4, 121.4]}, {"atom": "N234", "bonds_angstrom": {"H282": 1.024, "Si201": 1.852, "Si193": 1.891, "Si209": 1.972}, "bond_angles_degrees": [91.8, 95.7, 99.8, 115.7, 116.5, 124.8]}], "end": [{"atom": "H281", "bonds_angstrom": {"H282": 0.741}}, {"atom": "H282", "bonds_angstrom": {"H281": 0.741}}, {"atom": "N133", "bonds_angstrom": {"Si123": 1.718, "Si204": 1.771, "Si207": 1.78}, "bond_angles_degrees": [82.7, 108.4, 123.6]}, {"atom": "N234", "bonds_angstrom": {"Si201": 1.752, "Si193": 1.784, "Si209": 1.796}, "bond_angles_degrees": [117.3, 118.7, 124.0]}]}, "near_atoms_in_r²SCAN_angstrom": {"start": {"H282": [-0.91, 0.62, -0.43], "N234": [-0.35, 1.47, -0.34], "H281": [-1.57, -0.84, 0.49], "Si209": [1.13, 0.68, -1.38], "Si193": [-0.42, 1.54, 1.55], "N252": [2.12, 0.39, 0.0], "N133": [-2.14, -0.84, -0.37], "N260": [0.22, -0.46, -2.31], "N274": [-1.02, 0.13, 2.44], "Si123": [-1.35, -1.22, -1.98], "N233": [1.09, 1.86, 2.17], "Si182": [2.31, 1.88, 1.02], "N240": [0.07, -2.37, 2.15], "Si201": [-1.43, 2.66, -1.26], "Si207": [-3.33, 0.67, -0.67], "N244": [2.44, -2.49, 0.18], "H164": [-0.47, -3.24, -1.46], "N163": [-1.01, -2.83, -2.21], "Si190": [1.58, -3.02, 1.55], "N275": [-2.78, 1.75, -1.83], "N279": [-3.4, 1.34, 0.87], "H124": [-2.44, -0.77, -2.83], "Si204": [-3.82, -1.6, 0.11], "N222": [-1.99, 3.73, -0.04], "N245": [-4.09, -1.24, 1.78], "N243": [-4.51, -0.49, -0.99]}, "top, those over 0.1 Å from the start": {"H282": [0.0, 0.0, 0.0], "N234": [-0.26, 1.56, -0.34]}, "end, those over 0.1 Å from the start": {"H282": [0.43, -1.66, -0.24], "N234": [-0.27, 1.55, -0.37], "H281": [-0.16, -1.47, 0.17], "Si209": [1.0, 0.73, -1.34], "Si193": [-0.43, 1.4, 1.4], "N133": [-2.19, -0.8, -0.45], "N274": [-1.0, 0.04, 2.44], "N233": [1.06, 1.77, 2.14], "N240": [0.15, -2.49, 2.3], "Si207": [-3.25, 0.6, -0.72], "H164": [-0.57, -3.24, -1.38], "Si190": [1.65, -3.07, 1.61], "H124": [-2.35, -0.82, -2.98], "Si204": [-3.71, -1.56, 0.05]}}, "other_routes_in_r²SCAN": ["Its top lies 0.70 eV under the given one's, and in it H282 starts bonded to Si123."], "run_times": ["r²SCAN relaxation in our DFT code (280 atoms): 68 s on 16 vCPUs (AMD EPYC).", "r²SCAN single point with a search for lower states in our DFT code, 5 runs (279 to 281 atoms): 108 to 776 s each on 16 vCPUs (AMD EPYC, Intel Xeon 6975P-C, Intel Xeon Platinum 8488C).", "sketches of the reaction's routes from a model of springs: 3 s on 2 vCPUs (AMD EPYC).", "searches for saddles and their ends with a learned potential, and not DFT (281 atoms): 118 s on one shared H100.", "r²SCAN single point in our DFT code, 2 runs (281 atoms): 57 to 134 s each on 16 vCPUs (AMD EPYC, Intel Xeon).", "r²SCAN relaxation of a reaction's end in our DFT code, 5 runs (279 to 281 atoms): 112 to 365 s each on 16 vCPUs (AMD EPYC, Intel Xeon).", "r²SCAN elastic band in our DFT code, 2 runs (281 atoms): 1,683 to 3,137 s each on 16 vCPUs (AMD EPYC, Intel Xeon).", "HSE06 single point with a search for lower states in our DFT code, 5 runs (279 to 281 atoms): 583 to 2,542 s each on 32 vCPUs (AMD EPYC, AMD EPYC 9755, Intel Xeon).", "HISS single point with a search for lower states in our DFT code, 4 runs (279 to 281 atoms): 949 to 1,804 s each on 32 vCPUs (AMD EPYC, Intel Xeon).", "HISS single point with a search for lower states in our DFT code (280 atoms): 47 s on one H100.", "r²SCAN displacements of hydrogen in our DFT code, 3 runs (281 atoms): 240 to 622 s each on 16 vCPUs (AMD EPYC, Intel Xeon, Intel Xeon 6975P-C)."]}